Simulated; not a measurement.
{"formula": "LiThPdIn", "space_group": "F-43m", "property": "band gap", "method": {"name": "HSE06, without phonons or spin–orbit coupling, but for the values that name the coupling", "program": "dft", "known_error": "In our tests on nine compounds of Pd, Pt or Ir without moments, none an oxide, fluoride or chloride, HSE06 missed the measured gap by 0.3 eV on average, either way."}, "notes": ["HSE06's band edges were sought on its k-mesh, at points where the ground state's bands lie at or near their edges, and where its own levels pointed to a narrower gap. So a place that symmetry doesn't fix is usually taken from those bands, and is only rough.", "The change that spin–orbit coupling makes to the gap is from HSE06 made self-consistent with it.", "Coordinates of k are in the reciprocal axes of the conventional cell.", "The remaining notes are on the crystal's structure and ground state.", "The ground state's two gaps alone don't show whether spin–orbit coupling has inverted the bands."], "caution": "Some of these results are doubtful; see the notes after them.", "values": {"band_gap_eV": 0.47, "gap_type": "indirect", "valence_top_at": "X", "conduction_bottom_at": "near k = (0.67, 0, 0)", "least_direct_gap_eV": 0.51, "least_direct_gap_at": "X", "band_gap_with_spin_orbit_eV": 0.18, "least_direct_gap_with_spin_orbit_eV": 0.26}, "structure": {"cell": {"a": 6.919}, "sites": [["Li", "4a", 0, 0, 0], ["Th", "4c", 0.25, 0.25, 0.25], ["Pd", "4b", 0.5, 0.5, 0.5], ["In", "4d", 0.75, 0.75, 0.75]], "relaxed_in": "r²SCAN", "starting_structure": "a calculated one from the Alexandria database"}, "ground_state": {"method": "r²SCAN", "program": "dft", "energy_above_hull_meV_per_atom": 52, "band_gap_eV": 0.36, "band_gap_with_spin_orbit_eV": 0.12, "magnetic_order": "none"}, "notes_on_the_results": {"notes": ["In so narrow a gap the coupling may have inverted the bands, which this calculation doesn't check."]}, "run_times": {"this_property": ["HSE06 single point with band energies (4 atoms, 6×6×6 k-mesh, bands at 3 k-points): 21 s on 16 vCPUs (Intel Xeon).", "HSE06+SOC single point with band energies, 3 runs (4 atoms, 6×6×6 k-mesh): from 2.5 min (bands at 1 k-point) to 2.5 min (bands at 3 k-points) on 16 vCPUs (Intel Xeon), summing to 7.4 min.", "Together these used 2.1 vCPU-hours."]}}